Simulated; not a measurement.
{"formula": "C10H9BrO2", "space_group": "P-1", "property": "Bader charges", "method": {"name": "r²SCAN+rVV10, with Bader's analysis of the density", "program": "our DFT code", "known_error": "In our tests on over 100 crystals, our DFT code's and VASP's mean charges of an element differed by 0.01 e in the median, and by about 0.3 e at most, in perchlorates, where our DFT code's match a calculation with all the electrons."}, "notes": ["Sites are numbered by element in the order of the structure's list, and are given only where an element's atoms differ by 0.05 e or more.", "A Bader charge is not an oxidation state: in a salt it's usually smaller, and in an alloy it also counts how the atoms share the space.", "Our own script averages the atoms' charges, and gives any maximum of the density on a bond between two like atoms of a non-metal or metalloid to those atoms.", "The remaining notes are on the crystal's structure and ground state.", "In a crystal of molecules, the gap in r²SCAN+rVV10 was typically 35 to 45% narrower than by G₀W₀ in our tests."], "structure": {"cell": {"a": 5.714, "b": 7.629, "c": 10.878, "alpha": 106.1, "beta": 104.34, "gamma": 93.67}, "sites": [["C", "2i", 0.0038, 0.265, 0.0436], ["C", "2i", 0.1737, 0.9316, 0.1871], ["C", "2i", 0.1872, 0.867, 0.0601], ["C", "2i", 0.2227, 0.3416, 0.0124], ["C", "2i", 0.2682, 0.1131, 0.4188], ["C", "2i", 0.2898, 0.7143, 0.582], ["C", "2i", 0.3401, 0.0659, 0.3005], ["C", "2i", 0.365, 0.6687, 0.4667], ["C", "2i", 0.4121, 0.244, 0.5315], ["C", "2i", 0.4347, 0.8437, 0.699], ["H", "2i", 0.0119, 0.8803, 0.2092], ["H", "2i", 0.0962, 0.0446, 0.419], ["H", "2i", 0.117, 0.648, 0.5831], ["H", "2i", 0.1677, 0.4135, 0.9381], ["H", "2i", 0.2239, 0.7988, 0.8084], ["H", "2i", 0.2527, 0.5663, 0.377], ["H", "2i", 0.3187, 0.2307, 0.9705], ["H", "2i", 0.3408, 0.9144, 0.0308], ["H", "2i", 0.3452, 0.4368, 0.1028], ["O", "2i", 0.012, 0.6831, 0.8399], ["O", "2i", 0.3659, 0.8863, 0.8111], ["Br", "2i", 0.3019, 0.3081, 0.6871]], "relaxed_in": "r²SCAN+rVV10", "starting_structure": "a measured one from the Crystallography Open Database"}, "values": {"mean_charges_e": {"C": 0.13, "H": 0.14, "O": -1.22, "Br": -0.11}, "charges_of_unlike_sites_e": {"C1": 0.92, "C2": -0.05, "C3": -0.03, "C4": -0.07, "C5": 0.01, "C6": -0.02, "C7": 0.03, "C8": 0.01, "C9": -0.11, "C10": 0.61, "H1": 0.06, "H2": 0.07, "H3": 0.07, "H4": 0.04, "H5": 0.65, "H6": 0.11, "H7": 0.06, "H8": 0.1, "H9": 0.07}, "mean_basin_volumes_Å3": {"C": 10.0, "H": 5.6, "O": 16.6, "Br": 34.2}}, "ground_state": {"method": "r²SCAN+rVV10", "program": "our DFT code", "energy_above_hull_meV_per_atom": 214, "magnetic_order": "none"}, "run_times": {"this_property": ["Our DFT code, r²SCAN+rVV10 single point with Bader charges (44 atoms, 96 k-points): 25 s on 16 vCPUs (AMD EPYC)."]}}